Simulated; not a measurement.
{"formula": "Mg3Si4O10(OH)2", "space_group": "P-1", "property": "band gap", "method": {"name": "HSE06, without phonons or spin–orbit coupling, but for the values that name the coupling", "program": "dft"}, "notes": ["Coordinates of k are in the reciprocal axes of the conventional cell."], "structure": {"cell": {"a": 5.274, "b": 5.273, "c": 9.343, "alpha": 84.03, "beta": 79.78, "gamma": 60.15}, "sites": [["Mg", "1a", 0, 0, 0], ["Mg", "2i", 0.3334, 0.3334, 0.9998], ["H", "2i", 0.0649, 0.3403, 0.7808], ["Si", "2i", 0.2464, 0.9888, 0.2952], ["Si", "2i", 0.4206, 0.6781, 0.7048], ["O", "2i", 0.0335, 0.3379, 0.8854], ["O", "2i", 0.1044, 0.8795, 0.6466], ["O", "2i", 0.2987, 0.9958, 0.1188], ["O", "2i", 0.3689, 0.6717, 0.8812], ["O", "2i", 0.3633, 0.1849, 0.3555], ["O", "2i", 0.4282, 0.6532, 0.3535]], "relaxed_in": "r²SCAN+rVV10", "starting_structure": "a measured one from the Crystallography Open Database"}, "values": {"band_gap_eV": 7.3, "gap_type": "direct", "valence_top_at": "Γ", "conduction_bottom_at": "Γ", "least_direct_gap_eV": 7.3, "band_gap_with_spin_orbit_eV": 7.29}, "ground_state": {"method": "r²SCAN+rVV10", "program": "dft", "energy_above_hull_meV_per_atom": 0, "band_gap_eV": 6.07, "magnetic_order": "none"}, "notes_on_the_results": {"notes": ["The valence bands are as high at the zone-boundary point k = (0, 0, 0.5), to within 0.01 eV.", "The gap with spin–orbit coupling is HSE06's, less the 0.01 eV that the coupling takes from the gap in r²SCAN on this structure."], "on_the_method": {"known_error": "In our tests on 19 crystals other than halides to which it gave over 6 eV, HSE06 missed the measured gap, mostly an edge of absorption, by 0.65 eV on average, and was usually too narrow."}}, "run_times": {"this_property": ["HSE06 single point with band energies (21 atoms, 30 k-points, bands at 6 k-points): 23 s on 16 vCPUs (AMD EPYC).", "r²SCAN single point (21 atoms, 60 k-points): 14 s on 4 vCPUs (AMD EPYC).", "r²SCAN single point (21 atoms, 196 k-points): 12 s on 16 vCPUs (AMD EPYC).", "r²SCAN single point with band energies, 2 runs (21 atoms, 60 k-points): 6 s (bands at 14 k-points) and 15 s (bands at 169 k-points) on 16 vCPUs (AMD EPYC).", "r²SCAN+SOC single point with band energies (21 atoms, 60 k-points, with a search for the band edges over many further k-points): 19 s on 16 vCPUs (AMD EPYC).", "Together these used 21 vCPU-minutes.", "Of these, the runs added for a study of the band edges with spin–orbit coupling (methods run: r²SCAN, r²SCAN+SOC) used 15 vCPU-minutes.", "A calculation may also rest on runs that weren't added for it."]}}